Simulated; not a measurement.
{"step": "H2* + O* → OH* + H*", "face": "tetragonal MoSi₂(112)", "about": "Part of a network of reactions for the thermal atomic layer deposition of MoSi2 on itself. The slab was cut from the crystal at rev-vdW-DF2's lattice (a = 3.215, c = 7.867 Å), and is 8.3 Å thick, with its lowest 57% of atoms held and Si outermost. In rev-vdW-DF2 it had the lowest surface energy of 19 endings of 9 low-index faces that aren't polar, each in its smallest cell, at chemical potentials midway between those of the film's equilibria with its two neighbouring solids. In rev-vdW-DF2's tests of this slab with Cl, CO and an adatom, a finer k-mesh than the energies' moved an energy of adsorption by up to 0.02 eV (1.8%), a wider cell (where the site was the same) by 0.03 eV (2.3%), and more held layers by 0.09 eV (7.4%), where the percentages are of those energies' mean size. Its outer atoms shift off their symmetric places, in patterns that lie within 0.02 eV a cell of one another. The film is taken to be this form of the crystal, though it may grow in another, or be amorphous.", "method": "Plane-wave PAW DFT in our DFT code. rev-vdW-DF2 made the structures and vibrations, from starts that learned potentials proposed, and r²SCAN+rVV10, optB88-vdW and RPBE are single points on those structures. optB88-vdW is close kin to rev-vdW-DF2, so their agreement shows little, and RPBE has no dispersion, so it binds large fragments too weakly. A star marks what is adsorbed. Each fragment is alone in its cell on a clean face, where a film that grows is crowded and rough. Energies are electronic, with no zero-point energy unless they say so. The slab is Mo24Si60, with its lowest 48 atoms held, in a cell of 1.24 nm² by 25 Å, with a dipole correction. Its k-mesh is 2×2 shifted for structures and 3×3 for energies, which are extrapolated from a Gaussian smearing of 0.2 eV. Each energy had a search for lower electronic states. rev-vdW-DF2's also tested for a magnet, and the other methods have spin only where it found one. Wavenumbers are with the slab held still, so by the reduced mass the stretch of a bond to one of its atoms is too low, by up to about half where that atom is much the lighter. Reactants and products are each at their lowest found, and apart, from runs that aren't among those timed here. For a metal complex that any cycle doses, a whole silane, H2, O2, O3 and N2O, that is only among the forms in which it lands from the gas. Atoms count as bonded within 1.22 times the sum of their covalent radii plus 0.1 Å, and hollows of different stacking aren't told apart.", "search": "The learned potential PET-MAD began 18 scans and 40 guesses with the bonds half made, and refined the lowest, which it also tried at 24 other places. Another learned potential climbed from 32 copies of the lowest tops. DFT tried 2 of the lowest paths, and a lower one may exist. Moves between sites and conformers are taken to be faster than the step. One calculator jumped between all these structures, which is the likely cause of any warning on its trajectory's energy.", "known_errors": ["Against 15 barriers of small molecules on Ru, Rh, Ir and NiAl, derived from measurements (three are those of functionals that match molecular beams, one of them RPBE), the mean absolute error was 0.41 eV (46% of the mean size) in rev-vdW-DF2, 0.50 (55%) in r²SCAN+rVV10, 0.35 (39%) in optB88-vdW and 0.16 (18%) in RPBE. On average rev-vdW-DF2 put the 7 from the gas 0.56 eV (77%) too low, the 5 splittings on the surface 0.29 eV (31%) too low and the 3 recombinations 0.28 eV (22%) too high. In rev-vdW-DF2, 29 differences between them of over 0.2 eV (0.87 on average) were 58% off, and 86% had the right sign. So rev-vdW-DF2 missed our pass mark (0.2 eV and 25%, with differences under 50% off and 85% right in sign). RPBE met it. Trends between faces are barely tested. No measured case had a halogen, a precursor or a large ligand, or was on Mo or a silicide.", "A random 162 steps were searched again on PET-MAD alone, about three times as hard and from another seed. In rev-vdW-DF2 its top was over 0.1 eV lower (about 14% of a typical barrier) in 24, and that much higher in 11. Only 10 of the lower ones were converged saddles that lead to the products, and those were at most 0.5 eV lower.", "As a test of the program alone, VASP made r²SCAN+rVV10 single points on the same structures for 1099 steps of smaller fragments without spin. Its barriers differed from our DFT code's by a mean 0.004 eV (0.6% of their mean size), and by at most 0.03."], "outcome": "The top is a saddle that was converged on DFT's forces, with a negative curvature along its mode. DFT relaxations from its two sides gave the structures before and after it. Those could stop at 0.05 eV/Å, so either may be a shelf and no true minimum.", "top_above_the_reactants_eV": {"rev-vdW-DF2": 0.76, "r²SCAN+rVV10": 0.68, "optB88-vdW": 0.85, "RPBE": 0.84, "range": "0.17 eV, 22% of their mean size (0.17 eV without RPBE)"}, "reaction_energy_eV": {"rev-vdW-DF2": -0.91, "r²SCAN+rVV10": -1.14, "optB88-vdW": -0.84, "RPBE": -1.12, "range": "0.30 eV, 30% of their mean size (0.30 eV without RPBE)", "signs": "agree"}, "rates": {"about": "By transition-state theory, at kT/h over the highest in free energy of the top and the two sides, with no tunnelling, diffusion or count of equivalent paths. Where two fragments meet, a constant is per site, and is to be multiplied by both coverages. The adsorbate's atoms vibrate harmonically on a rigid slab, with imaginary modes and those under 50 cm⁻¹ raised to that, which understates the entropy of what is loosely bound.", "°C": [200, 300, 400], "forward": {"rev-vdW-DF2_zero_point_change_to_the_top_eV": 0.03, "rev-vdW-DF2_prefactor_over_the_top_at_300_°C_per_s": "1.5e+10", "log10_rate_constant_per_s": {"rev-vdW-DF2": [1.9, 3.2, 4.1], "r²SCAN+rVV10": [2.7, 3.9, 4.7], "optB88-vdW": [0.9, 2.4, 3.4], "RPBE": [1.1, 2.5, 3.5], "range": [1.8, 1.5, 1.3], "range_without_RPBE": [1.8, 1.5, 1.3]}}, "backward": {"rev-vdW-DF2_zero_point_change_to_the_top_eV": -0.13, "rev-vdW-DF2_prefactor_over_the_top_at_300_°C_per_s": "1.7e+12", "log10_rate_constant_per_s": {"rev-vdW-DF2": [-4.1, -1.3, 0.7], "r²SCAN+rVV10": [-5.8, -2.7, -0.5], "optB88-vdW": [-4.4, -1.5, 0.5], "RPBE": [-7.2, -3.8, -1.4], "range": [3.1, 2.5, 2.1], "range_without_RPBE": [1.7, 1.4, 1.2]}}}, "in_rev-vdW-DF2": {"apart": {"H2*": "no bond to the slab", "O*": "O to 1 Mo and 2 Si", "H*": "H to 1 Si", "OH*": "O to 1 Si"}, "along_the_path": {"before": {"eV_against_the_top_on_the_structures_mesh": -0.75, "parting_H1–H2_Å": 0.75, "forming_H2–O3_Å": 2.83, "bonded": "O to 2 Si"}, "top": {"eV_against_the_top_on_the_structures_mesh": 0.0, "parting_H1–H2_Å": 0.95, "forming_H2–O3_Å": 1.34, "bonded": "H to 1 Si; O to 2 Si"}, "after": {"eV_against_the_top_on_the_structures_mesh": -0.79, "parting_H1–H2_Å": 2.74, "forming_H2–O3_Å": 0.99, "bonded": "H to 1 Si; O to 2 Si"}}, "at_the_top": {"bonds_to_the_slab_Å": {"H1–Si(s)": [1.77], "O3–Si(s)": [1.75, 1.83]}, "own_bonds_Å": {"H1–H2": 0.95}, "bader_charge_e": -1.55, "bader_charges_e": {"H1": -0.4, "H2": 0.36, "O3": -1.51}, "work_function_eV": {"clean": 4.58, "with_it": 4.45}, "largest_move_of_a_slab_atom_Å": 0.52, "wavenumbers_cm-1": "1057i 211 349 515 545 927 1086 1330 1653", "structure_Å": "H1 0.00 0.00 1.57; H2 0.62 -0.70 1.40; O3 1.19 -1.79 0.87; Si(s) -0.61 0.61 0.02; Si(s) 0.08 -2.32 -0.37; Si(s) 2.61 -2.60 0.04"}}, "doubts": ["Some of these results are doubtful; see the notes after them."], "notes_on_the_results": {"doubts": ["The top moves distant atoms of the slab by up to 0.52 Å, so its energy may include a change of the face itself."]}, "run_times": ["a search for a fragment's poses with the learned potential PET-MAD (86 atoms): 152 s on 16 vCPUs (AMD EPYC).", "a search for a step's saddles with the learned potential PET-MAD (87 atoms): 1,836 s on 16 vCPUs (AMD EPYC).", "rev-vdW-DF2 search for a saddle and its ends in our DFT code, with the learned potential PET-MAD choosing the steps (87 atoms): 616 s on 16 vCPUs (AMD EPYC).", "rev-vdW-DF2 relaxation of a slab in our DFT code (84 atoms): 23 s on 16 vCPUs (AMD EPYC).", "rev-vdW-DF2 single point on a slab in our DFT code, with a search for lower electronic states, 3 runs (84 to 87 atoms): 16 to 273 s each on 16 vCPUs (AMD EPYC).", "r²SCAN+rVV10 single point on a slab in our DFT code, with a search for lower electronic states, 2 runs (84 to 87 atoms): 92 to 157 s each on 16 vCPUs (AMD EPYC).", "optB88-vdW single point on a slab in our DFT code, with a search for lower electronic states, 2 runs (84 to 87 atoms): 29 to 49 s each on 16 vCPUs (AMD EPYC).", "RPBE single point on a slab in our DFT code, with a search for lower electronic states, 2 runs (84 to 87 atoms): 39 to 41 s each on 16 vCPUs (AMD EPYC).", "searches for saddles and their ends with a learned potential, and not DFT (87 atoms): 12 s on one shared H100.", "rev-vdW-DF2 force constants of an adsorbate by finite differences in our DFT code (87 atoms): 242 s on 16 vCPUs (AMD EPYC)."]}